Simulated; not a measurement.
{"formula": "Ce2Ru2Al", "space_group": "Cmce", "property": "magnetic ordering temperature, exchange couplings and magnons", "method": {"name": "r²SCAN linear response, with a classical Monte Carlo", "program": "The DFT code and UppASD 6.0.2"}, "notes": ["The spins are turned slightly, with all the electrons free to relax, and the energy is mapped on E = −Σ J e·e over pairs of unit vectors, so a positive J favours parallel spins.", "The response is on a k-mesh of 600 points, with 112 empty bands and a smearing of 0.1 eV.", "The Curie–Weiss temperature is much rougher than an ordering temperature, and can have the wrong sign where couplings compete.", "The remaining notes are on the crystal's structure and ground state.", "r²SCAN leaves the 4f electron of trivalent Ce at the Fermi level, which can make an insulator a metal. A partly filled 4f shell has several states in r²SCAN, and a calculation can end in one that is up to 0.1 eV per atom above the lowest."], "caution": "Some of these results are doubtful; see the notes after them.", "structure": {"cell": {"a": 5.882, "b": 10.481, "c": 6.644}, "sites": [["Ce", "8f", 0, 0.1583, 0.4292], ["Ru", "8e", 0.25, 0.378, 0.25], ["Al", "4a", 0, 0, 0]], "relaxed_in": "r²SCAN", "starting_structure": "a calculated one from the Materials Project"}, "values": {"curie_temperature_K": null}, "ground_state": {"method": "r²SCAN", "program": "dft", "energy_above_hull_meV_per_atom": 67, "magnetic_order": "ferromagnetic", "kind_of_order_is_decided_in_this_method": false}, "notes_on_the_results": {"notes": ["Because of the f moments of Ce, none of the figures below is given as a value.", "No d or f shell in it has a moment of over 0.25 μB, so the model takes the atoms with the largest moments for its spins. Such moments needn't act as rigid spins, so its temperatures may be far off.", "In this calculation it is a metal. Its spins are Ce 0.23 μB, with what they induce around them. Spin–orbit coupling is left out, and the functional describes the f moments of Ce badly, so what follows may be far from the truth.", "The chief couplings in meV, each with the first atom's number of such neighbours: Ce–Ce +0.56 (1 at 3.45 Å), +0.48 (2 at 3.64 Å), +0.63 (2 at 3.78 Å), +0.67 (2 at 3.84 Å), +0.38 (2 at 5.76 Å), +0.13 (4 at 6.01 Å). They are chosen by strength, number and nearness, and the strongest left out is Ce–Ce +0.23 (1 at 6.60 Å).", "All of one atom's couplings add up to: Ce +5.29 meV. The model fades them out between 7 and 14 Å, and each sum is of the faded ones, though the chief couplings are given whole.", "In the model this order is stable against every small turn, so no spiral, canting or other order lies lower.", "In a classical Monte Carlo (UppASD) it orders at 15 K, against 20 K in mean field. Moments this small change their size as they turn, which the model leaves out, so the temperatures may be wrong by a factor of two or more. The Curie–Weiss temperature is +20 K.", "Magnons, by UppASD's linear spin-wave theory without anisotropy: their band is 66 meV wide, and the stiffness D of ħω = Dq² is 81 meV Å², the geometric mean of three principal values that run from 34 to 170. That is an exchange stiffness A of 0.14 pJ/m. The higher magnons would be broadened by the electrons' spin flips.", "The remaining notes are on the crystal's structure and ground state.", "The magnetic order is undecided, since the lowest states are too close to rank with confidence. DFT often gives a metal weak moments that the real one lacks, so this one's may not be real."]}, "run_times": {"this_property": ["r²SCAN single point (10 atoms, 72 k-points, spin-polarised, light settings): 68 s on 4 vCPUs (AMD EPYC).", "r²SCAN single point with exchange couplings (10 atoms, 600 k-points, spin-polarised): 53 min on 16 vCPUs (AMD EPYC).", "UppASD, classical Heisenberg Monte Carlo temperature scan with the model's ground state and spin waves (4 spins and 448 couplings per cell, supercells of some thousands of spins): 25 s on 16 vCPUs (Intel Xeon).", "Together these used 14 vCPU-hours."]}}